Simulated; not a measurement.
{"title": "Further dissociation, on bare anatase TiO₂(101): first HfCl₄ dissociates at its bond to Cl; and in this step the fragment gives Cl to the face", "sort": "further dissociation", "process": "Steps of this sort occur in chemical vapour and atomic layer deposition. These molecules and this surface are one of many combinations that were calculated for comparison, and need not be a working process.", "equation": "HfCl₃* → HfCl₂* + Cl*", "notation": "A star marks what is bound to the surface.", "surface": "bare anatase TiO₂(101), carrying the product of HfCl₄ → HfCl₃* + Cl*. Its Hf atom is bonded to three O of the face's own", "molecules": ["HfCl₄, hafnium tetrachloride"], "series": [{"series": "on several surfaces: first HfCl₄ dissociates at its bond to Cl; and in this step the fragment gives Cl to the face", "what_changes": "the surface", "here": "bare anatase TiO₂(101)"}, {"series": "on bare anatase TiO₂(101): first MCl₄ dissociates at its bond to Cl; and in this step the fragment gives Cl to the face", "what_changes": "the central atom M", "here": "Hf"}, {"series": "on bare anatase TiO₂(101): first HfL₄ dissociates at its bond to L; and in this step the fragment gives L to the face", "what_changes": "the ligand L", "here": "Cl"}, {"series": "on bare anatase TiO₂(101): HfCl₄ loses one Cl after another, the first as it arrives from the gas", "what_changes": "the number of ligands already lost", "here": 1}], "method": {"slab": "The slab was cut from the bulk crystal, with 4 corrugated layers, of which the lowest is held. Its back is bare and relaxed. The cell has r²SCAN+rVV10's own lattice constants. For this record DFT relaxed all but the 36 held atoms of the slab's 149 (HfTi₄₈O₉₆Cl₄), in a periodic cell of 11.33 by 10.25 Å at 90° (1.16 nm²) that is 27.5 Å high.", "dft": "Plane-wave PAW DFT in our DFT code, with a cutoff of 540 eV (around which the plane waves fade out), the Γ point alone, Gaussian smearing of 0.01 eV and a dipole correction. Structures were converged on r²SCAN+rVV10's own forces, to 0.03 eV/Å unless a doubt says otherwise, by our optimiser, in which a learned potential only chooses the next point. Each energy is then a single point with a search for lower electronic states, magnetic ones included. The values in HSE06-D3(BJ), rev-vdW-DF2, RPBE and ωB97M-V are such single points on r²SCAN+rVV10's structures, and not those methods' own minima or saddles. RPBE has no dispersion term, so can put a state that dispersion binds, as it does a large adsorbed molecule, far too high.", "search": "Paths were searched with the potential PET-MAD (PET-MAD-S 1.6, learned from r²SCAN without spin), with D3(BJ) added. From 21 choices of reacting atoms it relaxed 194 poses with the bonds half made, tried to climb from 32 of them to saddles, and drove the bonds from 20 other starts, and found 37 paths, repeats included. The choices were of these sorts: towards a Ti atom bonded to five O, with the Hf brought to an O atom bonded to three Ti; towards a Ti atom bonded to five O; towards a Ti atom bonded to one Cl and five O, with the Hf brought to an O atom bonded to three Ti; towards a Ti atom bonded to one Cl and five O. A second learned potential made 161 further searches for saddles. 4 of the lowest paths were then tried in DFT. The record gives one that runs downhill from the gas if there is one, and otherwise the lowest, preferring those without side reactions. Each saddle has a negative curvature in DFT, and was followed down on both sides. A lower path, or another reaction altogether, may exist.", "zero_point_terms": "They are harmonic, from the vibrations of 8 atoms at and around the reacting bonds, with all the others held. Each is for r²SCAN+rVV10's own states, and needn't suit a method whose value is between others.", "warnings": "The optimiser's points go through the program's interface for dynamics, which can warn of a trajectory's energy whenever the search jumps to an unrelated structure. A real change of electronic state at a given structure shows against its single point, and is then listed as a doubt."}, "known_errors": ["This sort of step hasn't been checked against measurements. Where 17 of our saddles' energies from the gas were set against experiments, mostly for small molecules on silicon and metals, r²SCAN+rVV10 was off by 0.38 eV on average (70% of their mean size), and too low in 16. On the same structures the error was 0.30 eV (55%) in rev-vdW-DF2, 0.28 eV (51%) in RPBE.", "In 97 random steps of this kind, searched with one potential, a second search with twice the tries found a path more than 0.1 eV lower, or one with no barrier, in 16, where barriers averaged 0.9 eV. Three slower ones hadn't ended, and neither search can find a mechanism that wasn't among its routes.", "On our structures, mostly of non-metals, VASP's single points repeated 133 of r²SCAN+rVV10's barriers to 0.008 eV on average (1% of their mean size), and 159 reaction energies to 0.012 eV (1%). A finer k-mesh moved such values by under 0.01 eV on average (under 1%), and by 0.17 eV at most.", "Energies are electronic ones, extrapolated to no smearing, with no zero-point, thermal or entropy terms and no spin–orbit coupling. They hold for this slab and coverage, and the slab's size wasn't varied for this case."], "reacting_bonds": {"site_and_mechanism": "towards a Ti atom bonded to one Cl and five O", "bonds_to_break": ["Hf145–Cl148"]}, "outcome": "One saddle was found on the path.", "values": [{"quantity": "barrier", "definition": "The energy of the saddle less that of the surface before the step.", "eV": {"r²SCAN+rVV10": 0.09, "HSE06-D3(BJ)": 0.08, "rev-vdW-DF2": 0.12, "RPBE": 0.23, "ωB97M-V": 0.11}, "agreement": "The slab's 4 methods with dispersion span 0.04 eV.", "zero_point_term_to_add_eV": {"r²SCAN+rVV10": 0.0}}, {"quantity": "reverse barrier", "definition": "The energy of the saddle less that of the path's end.", "eV": {"r²SCAN+rVV10": 0.02, "HSE06-D3(BJ)": 0.01, "rev-vdW-DF2": 0.03, "RPBE": 0.06, "ωB97M-V": 0.0}, "agreement": "The slab's 4 methods with dispersion span 0.03 eV.", "zero_point_term_to_add_eV": {"r²SCAN+rVV10": 0.0}}, {"quantity": "reaction energy", "definition": "The energy of the path's end less that of the surface before the step. It's negative where the step releases energy. The product is the minimum in which this path ends, and may not be the lowest.", "eV": {"r²SCAN+rVV10": 0.07, "HSE06-D3(BJ)": 0.07, "rev-vdW-DF2": 0.09, "RPBE": 0.17, "ωB97M-V": 0.1}, "agreement": "The slab's 4 methods with dispersion agree on the sign, and span 0.03 eV. RPBE, without dispersion, has the same sign as r²SCAN+rVV10.", "zero_point_term_to_add_eV": {"r²SCAN+rVV10": 0.0}}, {"quantity": "reaction energy to the lowest product found", "definition": "The same equation's energy, to the lowest product of a separate search over sites and conformers, which a learned potential proposed and DFT relaxed. No path to that product was calculated. This case's series take this value. Its route or site, before it relaxed: towards a Ti atom bonded to one Cl and five O. In it Hf145 is bonded to O139, O142, O127, O121, Cl148 and Cl146; Cl149 is bonded to Ti137.", "eV": {"r²SCAN+rVV10": -0.13, "HSE06-D3(BJ)": -0.1, "rev-vdW-DF2": -0.13, "RPBE": -0.08, "ωB97M-V": -0.09}, "agreement": "The slab's 4 methods with dispersion agree on the sign, and span 0.04 eV, or 31% of r²SCAN+rVV10's value. RPBE, without dispersion, has the same sign as r²SCAN+rVV10."}], "rate_constants": {"about": "log₁₀ of rates in s⁻¹ over one saddle at one site, by harmonic transition-state theory. Each takes its method's energies, and r²SCAN+rVV10's quantum vibrations of the atoms that the zero-point terms cover, with those under 50 cm⁻¹ raised to that. The spread is that of the methods with dispersion. It isn't the whole error, since tunnelling, other paths, anharmonic motion and the other atoms' entropy are left out. None is given where a barrier is too low for the theory, or from a molecule that the method binds by under 3kT. They haven't been checked against measurements, and aren't rates of growth or etching.", "tables": [{"of": "From the surface before the step over the saddle.", "rates": [{"celsius": 100, "log10_per_second": {"r²SCAN+rVV10": 10.9, "HSE06-D3(BJ)": 11.1, "rev-vdW-DF2": 10.5, "RPBE": 9.1, "ωB97M-V": 10.8}, "spread_in_decades": 0.6}, {"celsius": 200, "log10_per_second": {"r²SCAN+rVV10": 11.2, "HSE06-D3(BJ)": 11.3, "rev-vdW-DF2": 10.9, "RPBE": 9.8, "ωB97M-V": 11.1}, "spread_in_decades": 0.4}, {"celsius": 300, "log10_per_second": {"r²SCAN+rVV10": 11.4, "HSE06-D3(BJ)": 11.5, "rev-vdW-DF2": 11.1, "RPBE": 10.2, "ωB97M-V": 11.3}, "spread_in_decades": 0.4}, {"celsius": 400, "log10_per_second": {"r²SCAN+rVV10": 11.5, "HSE06-D3(BJ)": 11.6, "rev-vdW-DF2": 11.3, "RPBE": 10.5, "ωB97M-V": 11.4}, "spread_in_decades": 0.3}]}, {"of": "Backwards from the path's end over the saddle.", "rates": [{"celsius": 100, "log10_per_second": {"r²SCAN+rVV10": null, "HSE06-D3(BJ)": null, "rev-vdW-DF2": 11.8, "RPBE": 11.5, "ωB97M-V": null}}, {"celsius": 200, "log10_per_second": {"r²SCAN+rVV10": null, "HSE06-D3(BJ)": null, "rev-vdW-DF2": 11.9, "RPBE": 11.6, "ωB97M-V": null}}, {"celsius": 300, "log10_per_second": {"r²SCAN+rVV10": null, "HSE06-D3(BJ)": null, "rev-vdW-DF2": 12.0, "RPBE": 11.8, "ωB97M-V": null}}, {"celsius": 400, "log10_per_second": {"r²SCAN+rVV10": null, "HSE06-D3(BJ)": null, "rev-vdW-DF2": 12.0, "RPBE": 11.8, "ωB97M-V": null}}]}]}, "states": {"about": "All of these are r²SCAN+rVV10's, unless a key names another method. An atom's number is its place in the cell, and a bonded neighbour is any atom within about 1.3 times the sum of the covalent radii, which at a saddle can be a mere contact. Energies count from the surface before the step, with any arriving gas far away. An imaginary wavenumber is from DFT's curvature along a direction that the optimiser's model gave, so its size is a lower limit. A slab's gap and edges are those of the whole thin slab at its k-points, surface states and underside included, so they aren't the material's own. The dipole is the whole cell's, and is positive where its positive end is on top.", "in_order": [{"state": "the surface before the step", "is": "a minimum", "energy_eV": 0.0, "lengths_Å": {"Hf145–Cl148": 2.6}, "bonded_neighbours_Å": {"Hf145": "O139 2.02, O142 2.07, O127 2.27, Cl146 2.34, Cl149 2.46, Cl148 2.60", "Cl148": "Ti136 2.50, Hf145 2.60"}, "bader_charges_e": {"Hf145": 2.58, "Cl148": -0.63}, "gap_eV": {"r²SCAN+rVV10": 2.49, "HSE06-D3(BJ)": 3.47}, "band_edges_from_the_vacuum_eV": {"r²SCAN+rVV10": {"highest_filled": -8.39, "lowest_empty": -5.9}, "HSE06-D3(BJ)": {"highest_filled": -9.0, "lowest_empty": -5.53}}, "dipole_e_Å": -0.6}, {"state": "the path's start", "is": "a minimum", "energy_eV": 0.0, "lengths_Å": {"Hf145–Cl148": 2.61}}, {"state": "the saddle", "is": "a saddle", "energy_eV": 0.09, "lengths_Å": {"Hf145–Cl148": 3.07}, "imaginary_wavenumber_per_cm": 48, "bonded_neighbours_Å": {"Hf145": "O139 2.03, O142 2.05, O127 2.17, O121 2.40, Cl146 2.33, Cl149 2.51, Cl148 3.07", "Cl148": "Ti136 2.32, Hf145 3.07"}, "bader_charges_e": {"Hf145": 2.6, "Cl148": -0.58}, "gap_eV": {"r²SCAN+rVV10": 2.23, "HSE06-D3(BJ)": 3.19}, "dipole_e_Å": -0.66, "other_bonds_since_the_reactants": "O121–Hf145 formed"}, {"state": "the path's end", "is": "a minimum", "energy_eV": 0.07, "lengths_Å": {"Hf145–Cl148": 3.52}, "bonded_neighbours_Å": {"Hf145": "O139 2.03, O142 2.04, O127 2.17, O121 2.27, Cl146 2.33, Cl149 2.50", "Cl148": "Ti136 2.25"}, "bader_charges_e": {"Hf145": 2.6, "Cl148": -0.54}, "gap_eV": {"r²SCAN+rVV10": 2.28, "HSE06-D3(BJ)": 3.24}, "dipole_e_Å": -0.66, "other_bonds_since_the_reactants": "O121–Hf145 formed"}]}, "structures": {"about": "Positions in Å of the reacting groups and the atoms that hold them, with the vacuum along +z. The slab is periodic in its plane, so two bonded atoms may be printed a cell apart. The minima and saddles are r²SCAN+rVV10's.", "the path's start": "O121 0.01 4.28 17.28; O127 0.08 0.74 18.28; Ti136 -2.01 1.01 18.02; O139 1.72 2.69 18.77; O142 -1.68 2.80 18.77; Hf145 0.04 2.39 19.85; Cl146 1.15 1.61 21.75; Cl148 -1.78 0.63 20.48; Cl149 -0.01 4.78 20.44", "the saddle": "O121 0.02 4.08 17.62; O127 0.09 0.98 18.29; Ti136 -2.02 0.99 18.15; O139 1.93 2.75 18.79; O142 -1.85 2.84 18.86; Hf145 0.06 2.72 19.59; Cl146 0.86 1.99 21.66; Cl148 -1.87 0.48 20.40; Cl149 -0.02 5.09 20.44", "the path's end": "O121 0.02 4.08 17.66; O127 0.08 1.02 18.39; Ti136 -2.00 0.96 18.27; O139 1.97 2.78 18.80; O142 -1.84 2.81 18.93; Hf145 0.10 2.85 19.56; Cl146 0.62 2.00 21.67; Cl148 -2.07 0.21 20.39; Cl149 0.02 5.18 20.46"}, "run_times": ["search for the lowest product with the learned potential PET-MAD and D3(BJ), 2 runs (149 atoms): 457 to 850 s each on 16 vCPUs (AMD EPYC).", "first guesses at the step's saddles with the learned potential PET-MAD and D3(BJ), 2 runs (149 atoms): 679 to 723 s each on 16 vCPUs (AMD EPYC, Intel Xeon).", "relaxations with a learned potential, and not DFT, 2 runs (149 atoms): 25 to 27 s each on one shared H100.", "checks of the proposed structures with the learned potential PET-MAD and D3(BJ), 3 runs (149 atoms): 31 to 132 s each on 8 vCPUs (AMD EPYC, Intel Xeon).", "r²SCAN+rVV10 relaxation in our DFT code, with the learned potential PET-MAD choosing the steps, 9 runs (144 to 149 atoms): 38 to 137 s each on 16 vCPUs (AMD EPYC, AMD EPYC 9755, Intel Xeon).", "r²SCAN+rVV10 single point in our DFT code, with a search for lower electronic states, 12 runs (144 to 149 atoms): 80 to 226 s each on 16 vCPUs (AMD EPYC, AMD EPYC 9755, Intel Xeon, Intel Xeon 6975P-C).", "r²SCAN+rVV10 relaxation of a molecule in our DFT code, with the learned potential PET-MAD choosing the steps (5 atoms): 17 s on 8 vCPUs (AMD EPYC).", "r²SCAN+rVV10 single point of a molecule in our DFT code, with a search for lower electronic states (5 atoms): 31 s on 8 vCPUs (AMD EPYC).", "search for the step's paths with the learned potential PET-MAD and D3(BJ) (149 atoms): 4,148 s on 16 vCPUs (Intel Xeon).", "searches for saddles and their ends with a learned potential, and not DFT, 3 runs (149 atoms): 13 to 79 s each on one shared H100.", "turning groups about their bonds, with no energies: 2 s on 4 vCPUs (AMD EPYC).", "r²SCAN+rVV10 search for saddles and their ends in our DFT code, with the learned potential PET-MAD choosing the steps (149 atoms): 1,161 s on 16 vCPUs (Intel Xeon).", "rev-vdW-DF2 single point in our DFT code, with a search for lower electronic states, 2 runs (149 atoms): 46 to 76 s each on 16 vCPUs (AMD EPYC).", "RPBE single point in our DFT code, with a search for lower electronic states, 2 runs (149 atoms): 85 to 92 s each on 16 vCPUs (AMD EPYC 9755, Intel Xeon).", "HSE06-D3(BJ) single point in our DFT code, with a search for lower electronic states, 2 runs (149 atoms): 396 to 1,442 s each on 16 vCPUs (AMD EPYC 9755, AMD EPYC 9R45).", "ωB97M-V single point in our DFT code, with a search for lower electronic states, 2 runs (149 atoms): 2,696 to 3,044 s each on 16 vCPUs (AMD EPYC 9755, Intel Xeon).", "rev-vdW-DF2 single points on 2 structures in our DFT code, with a search for lower electronic states (149 atoms): 94 s on 16 vCPUs (AMD EPYC).", "RPBE single points on 2 structures in our DFT code, with a search for lower electronic states (149 atoms): 257 s on 16 vCPUs (Intel Xeon Platinum 8175M).", "HSE06-D3(BJ) single points on 2 structures in our DFT code, with a search for lower electronic states (149 atoms): 1,625 s on 16 vCPUs (AMD EPYC).", "ωB97M-V single points on 2 structures in our DFT code, with a search for lower electronic states (149 atoms): 4,114 s on 16 vCPUs (Intel Xeon 6975P-C).", "r²SCAN+rVV10 force constants by finite differences in our DFT code, 3 runs (149 atoms): 461 to 994 s each on 16 vCPUs (AMD EPYC, Intel Xeon)."]}